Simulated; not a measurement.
{"formula": "Rh2AuAl8", "space_group": "C2/m", "property": "orbital make-up of the electronic states", "method": {"name": "r²SCAN, with Löwdin's projections of the states", "program": "our DFT code", "known_error": "In our tests on 61 crystals, our DFT code and VASP agreed within 0.05 eV on a centre and 1 point on a share nine times in ten, but another choice of orbitals often changes a share by 10 to 60% of itself, and typically moves a centre by 0.1 eV, or by 0.3 for an early metal's d and 0.7 for a metal's p."}, "notes": ["Our DFT code projects the states on free atoms' orbitals, made orthogonal by Löwdin's method, and our own script averages over energy, so counts and shares are approximate.", "A shell's centre is the mean energy of the middle 80% of its filled states, over all its element's atoms, and its marks are the means around their 10% and 90% points. Its count includes its share of the bonds, so a formally empty shell has one too.", "Energies are from the Fermi level, and states are counted down to −12 eV, or −17 for Al 3p. A shell may have gaps between its marks, so its centre is a mean and needn't be a level. Weight in a distant band can pull a mark far out, and the centre too.", "Densities of states are of both spins, and are converged to about 5%, except beside narrow peaks and in dips. Those at the Fermi level are averaged over about 0.1 eV, so beside a steep edge they take in its tail.", "The rest of the states lies in shells that aren't named, such as most elements' outer s, or in no orbital, as between the atoms. Most metals' empty p shells aren't projected on, so their neighbours' counts and shares take in part of that weight.", "These states are calculated without spin–orbit coupling, which would split Au 5d."], "values": {"filled_shells": {"Rh 4d": {"electrons_per_atom": 8.5, "centre_eV": -3.26, "lower_mark_eV": -5.1, "upper_mark_eV": -1.7}, "Au 5d": {"electrons_per_atom": 9.5, "centre_eV": -6.04, "lower_mark_eV": -7.3, "upper_mark_eV": -4.0}, "Al 3p": {"electrons_per_atom": 2.1, "centre_eV": -4.16, "lower_mark_eV": -8.4, "upper_mark_eV": -0.8}}, "states_at_the_fermi_level_per_eV_per_atom": 0.18, "mean_states_per_eV_per_atom_in_ranges_from_the_fermi_level": {"−1.5 to 0 eV": 0.38, "−0.3 to 0 eV": 0.24, "0 to 0.3 eV": 0.19, "0 to 1.5 eV": 0.22}, "shares_at_the_fermi_level_percent": {"Al 3p": 62, "Rh 4d": 13, "Au 5d": 3, "the rest": 22}, "states_at_the_fermi_level_per_eV_per_atom_of_its_element": {"Rh 4d": 0.13, "Au 5d": 0.066, "Al 3p": 0.15}}, "structure": {"cell": {"a": 6.984, "b": 13.739, "c": 4.759, "beta": 132.23}, "sites": [["Rh", "4g", 0, 0.3391, 0], ["Au", "2a", 0, 0, 0], ["Al", "4h", 0, 0.1065, 0.5], ["Al", "4i", 0.4458, 0, 0.6984], ["Al", "8j", 0.2443, 0.3182, 0.7494]], "relaxed_in": "r²SCAN", "starting_structure": "a calculated one from the Alexandria database"}, "ground_state": {"method": "r²SCAN", "program": "our DFT code", "energy_above_hull_meV_per_atom": 112, "magnetic_order": "none"}, "notes_on_the_results": {"notes": ["Within 1.5 eV of the Fermi level the density of states, per eV and atom and averaged over about 0.1 eV, is highest (0.50) at the lower end of that range. Within 1.5 eV of the Fermi level it is lowest (0.18) at the Fermi level."]}, "run_times": {"this_property": ["Our DFT code, r²SCAN single point with density of states (11 atoms, 8×8×8 k-mesh, 15×15×15 k-mesh for the density of states): 33 s on 16 vCPUs (AMD EPYC)."]}}